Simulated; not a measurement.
{"formula": "MoTe2", "space_group": "P-6m2", "property": "lattice thermal conductivity", "of": {"temperature_K": 300}, "method": {"name": "the phonons' Boltzmann equation with three-phonon, four-phonon and isotope scattering, and wave-like tunnelling between branches, on forces from r²SCAN+rVV10", "program": "The DFT code, phono3py 4.13 and FourPhonon 1.3, with our own scripts for the force constants", "known_error": "In our test of r²SCAN+rVV10 near 300 K on 14 crystals of layers or chains, and none of molecules, it was typically a factor of 1.4 from the measured value, and mostly too high."}, "notes": ["The conductivity is a mean over directions, for the perfect lattice as it is at 0 K, whether or not that survives to this temperature.", "The force constants were fitted to the forces in 90 randomly displaced supercells, with Born charges found by perturbation theory with r²SCAN.", "Across weak bonds the value is the least sure: in three layered crystals, other random supercells moved it by 11 to 24%, and the ratio of the best direction to the worst by up to 37%.", "The strongest bonds set the cubic forces' share, which says little of a loosely held atom.", "The carriers' medians are weighted by the heat that each mode carries, and that of the free path needn't be the product of the other two. These medians follow whichever modes still carry the heat, so more scattering can raise them.", "The carriers' speed along a direction is only its part that way, and the figures that name no direction are of the mean.", "Branches are counted from the lowest at each wavevector.", "The phonons' mesh has 675 wavevectors, and a listed mode's share of the heat is that of all its equivalent wavevectors together. The modes nearest Γ also stand for the longer waves that the mesh misses, so their shares, and those of the lowest frequencies, depend on the mesh.", "The grains' walls are taken to scatter every phonon. The values by axis within one grain have the bulk crystal's tunnelling.", "An element's sites are numbered in the order in which the structure lists them.", "Wavevectors q are in the reciprocal axes of the conventional cell.", "The values leave out spin–orbit coupling.", "The remaining notes are on the crystal's structure and ground state.", "Without spin–orbit coupling, a narrow gap in r²SCAN+rVV10 of a compound of Sb, Te, Hg or Tl can be too wide as well as too narrow."], "caution": "Some of these results are doubtful; see the notes after them.", "values": {"conductivity_W_per_m_K": 18, "conductivity_by_axis_W_per_m_K": {"a": 26, "b": 26, "c": 0.96}, "isotopically_pure_conductivity_W_per_m_K": 19, "conductivity_in_100_nm_grains_W_per_m_K": 8.6, "conductivity_by_axis_within_one_100_nm_grain_W_per_m_K": {"a": 13, "b": 13, "c": 0.41}, "frequency_below_which_heat_is_carried_in_100_nm_grains_cm-1": {"50%": 63, "90%": 101}, "percent_of_heat_by_the_lowest_three_branches_in_100_nm_grains": 25, "lattice_thermal_diffusivity_mm2_per_s": 12, "isochoric_heat_capacity_MJ_per_m3_K": 1.5, "heat_carriers": {"median_free_path_nm": 89, "median_speed_km_per_s": 2.2, "median_lifetime_ps": 36, "percent_of_heat_capacity_that_carries_half_the_heat": 3.6}, "heat_carriers_along_the_best_direction": {"median_speed_km_per_s": 1.9, "median_lifetime_ps": 36, "percent_of_heat_capacity_that_carries_half_the_heat": 2.4}, "heat_carriers_along_the_worst_direction": {"median_speed_km_per_s": 1.2, "median_lifetime_ps": 110, "percent_of_heat_capacity_that_carries_half_the_heat": 0.07}, "frequency_below_which_heat_is_carried_cm-1": {"50%": 50, "90%": 90}, "percent_of_heat_by_frequency_cm-1": {"0 to 20": 7, "20 to 40": 30, "40 to 60": 25, "60 to 80": 21, "80 to 100": 11, "100 to 120": 2, "over 120": 4}, "percent_of_heat_by_branch": {"1": 9, "2": 8, "3": 8, "4": 6, "5": 9, "6": 7, "7 to 36": 53}, "modes_that_carry_the_most_heat": [{"branch": 8, "at": "q = (1/15, 0, 0)", "equivalent_wavevectors": 6, "frequency_cm-1": 29, "speed_km_per_s": 4.0, "lifetime_ps": 140, "percent_of_heat": 3.4}, {"branch": 9, "at": "q = (1/15, 0, 1/3)", "equivalent_wavevectors": 12, "frequency_cm-1": 30, "speed_km_per_s": 2.9, "lifetime_ps": 100, "percent_of_heat": 2.6}, {"branch": 10, "at": "q = (1/15, 0, 1/3)", "equivalent_wavevectors": 12, "frequency_cm-1": 31, "speed_km_per_s": 3.6, "lifetime_ps": 100, "percent_of_heat": 2.4}, {"branch": 3, "at": "q = (1/15, 0, 1/3)", "equivalent_wavevectors": 12, "frequency_cm-1": 19, "speed_km_per_s": 2.4, "lifetime_ps": 150, "percent_of_heat": 2.1}, {"branch": 2, "at": "q = (1/15, 0, 0)", "equivalent_wavevectors": 6, "frequency_cm-1": 18, "speed_km_per_s": 2.4, "lifetime_ps": 190, "percent_of_heat": 1.5}, {"branch": 11, "at": "q = (1/15, 0, 1/3)", "equivalent_wavevectors": 12, "frequency_cm-1": 33, "speed_km_per_s": 3.0, "lifetime_ps": 51, "percent_of_heat": 1.2}, {"branch": 12, "at": "q = (1/15, 0, 1/3)", "equivalent_wavevectors": 12, "frequency_cm-1": 35, "speed_km_per_s": 3.0, "lifetime_ps": 62, "percent_of_heat": 1.2}, {"branch": 9, "at": "q = (1/15, 1/15, 1/3)", "equivalent_wavevectors": 12, "frequency_cm-1": 49, "speed_km_per_s": 3.5, "lifetime_ps": 49, "percent_of_heat": 1.2}], "heat_capacity_weighted_anharmonic_linewidth_percent_of_frequency": 0.41, "cubic_forces_at_classical_thermal_displacements_percent_of_harmonic": 14, "four_phonon_percent_of_heat_carrying_phonons_scattering": 3, "tunnelling_percent_of_conductivity": 0}, "measured": ["Measured on MoTe2 (P63/mmc): thermal conductivity 2.5 W/(m K) (single crystal, along c, 300 K, TDTR).", "Measured on MoTe2 (P63/mmc): thermal conductivity 19 W/(m K) (single crystal, in the basal plane, 300 K, beam-offset TDTR)."], "structure": {"cell": {"a": 3.547, "c": 28.715}, "sites": [["Mo", "1a", 0, 0, 0], ["Mo", "1d", "1/3", "2/3", 0.5], ["Mo", "2g", 0, 0, 0.2523], ["Te", "2g", 0, 0, 0.4376], ["Te", "2h", "1/3", "2/3", 0.0624], ["Te", "2i", "2/3", "1/3", 0.1899], ["Te", "2i", "2/3", "1/3", 0.3147]], "relaxed_in": "r²SCAN+rVV10", "starting_structure": "a calculated one from the Open Quantum Materials Database"}, "ground_state": {"method": "r²SCAN+rVV10", "program": "dft", "energy_above_hull_meV_per_atom": 8, "magnetic_order": "none"}, "notes_on_the_results": {"notes": ["The conductivity would be 4% higher without four-phonon scattering, and 16% lower in the relaxation-time approximation.", "Our own correction for the longest sound waves, which phono3py's mesh samples poorly, gives 6% of the conductivity.", "By the fitted force constants, the lowest optical mode at Γ is 11 cm⁻¹, moving the atoms mostly perpendicular to c, with 73% of its kinetic energy on Te (52% on Te2 and 14% on Te1) and 27% on Mo (20% on Mo1); and the lowest mode of the waves that double the cell, at A, is 6 cm⁻¹, moving the atoms mostly perpendicular to c, with 73% of its kinetic energy on Te (29% on Te1 and 22% on Te4) and 27% on Mo (16% on Mo3 and 11% on Mo2). Under 40 cm⁻¹ the fit can be off by tens of cm⁻¹, and can hide a weak instability.", "In its harmonic spectrum, by frozen waves, a mode at Γ or on the zone's boundary is too soft, beside the calculation's noise, to be sure of its frequency or that it's real.", "The remaining notes are on the crystal's structure and ground state.", "The crystal lies 8 meV per atom above another structure of this formula, a measured one (COD 9009147) in space group P6_3/mmc."]}, "run_times": {"this_property": ["Drawing of randomly displaced supercells: 1 s on 4 vCPUs (Intel Xeon).", "r²SCAN+rVV10 single point, 94 runs: from 11 s (36 atoms, 9 k-points) to 48 s (48 atoms, 10 k-points) on 16 vCPUs, summing to 38 min.", "r²SCAN DFPT permittivity and Born charges with their ground state (12 atoms, 162 k-points, further k-points of its own for the field's response): 43 s on 16 vCPUs (AMD EPYC).", "phono3py and FourPhonon, phonon Boltzmann transport with three-phonon scattering and randomly sampled four-phonon processes, after a fit of force constants to given forces (12 atoms, 675 three-phonon q-points): 3.0 min on 16 vCPUs (Intel Xeon).", "Together these used 11 vCPU-hours."]}}